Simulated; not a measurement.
{"formula": "Bi2AsS2", "space_group": "C2/m", "property": "refractive index and optical absorption", "method": {"name": "r²SCAN with spin–orbit coupling, by independent particles, with the shift that would give HSE06's gap without the coupling, and without excitons, local fields or phonons", "program": "dft"}, "notes": ["Optical spectrum by independent particles, in the DFT code with r²SCAN and spin–orbit coupling, on the structure that r²SCAN+rVV10 relaxed, without excitons, local fields or phonons. Each transition is smeared by 0.1 eV, which limits how well an onset is placed.", "The remaining notes are on the crystal's structure and ground state.", "Without spin–orbit coupling, the gap in r²SCAN+rVV10 of a compound of Pb, Bi or Po can be far wider than the real one, as it is in PbTe and Bi₂Te₃.", "With spin–orbit coupling a gap in r²SCAN+rVV10 is usually too narrow, so it needn't be nearer the real one than the gap without."], "caution": "Some of these results are doubtful; see the notes after them.", "structure": {"cell": {"a": 10.841, "b": 4.057, "c": 12.698, "beta": 112.95}, "sites": [["Bi", "4i", 0.087, 0, 0.3975], ["Bi", "4i", 0.2736, 0, 0.8331], ["As", "4i", 0.1152, 0, 0.0088], ["S", "4i", 0.3317, 0, 0.4211], ["S", "4i", 0.4736, 0, 0.7634]], "relaxed_in": "r²SCAN+rVV10", "starting_structure": "a calculated one, made by putting other elements into a structure from the Materials Project or the Crystallography Open Database and relaxing it with the learned potential PET-OMat"}, "values": {"refractive_index_at_589_nm": null, "onset_of_direct_absorption_at_1_per_μm_eV": null}, "ground_state": {"method": "r²SCAN+rVV10", "program": "dft", "energy_above_hull_meV_per_atom": 15, "magnetic_order": "none"}, "notes_on_the_results": {"notes": ["Since the unshifted direct gap with the coupling is so narrow, none of the figures in these notes is given as a value.", "Every transition is moved up by 0.15 eV, which without the coupling would make the least direct gap 0.68 eV, as in HSE06. The coupling narrows r²SCAN's least direct gap by 0.47 eV, to 0.05 eV, which the shift makes 0.20 eV. The band gap is taken as 0.20 eV too, since the change in r²SCAN's would leave the one in HSE06 at 0.26 eV, above that direct gap.", "Averaged over polarisations, absorption reaches 1 per μm (10⁴ cm⁻¹) at 0.23 eV, which is 0.02 eV above the band gap of 0.20 eV, and 10 per μm at 1.35 eV. At 589 nm (2.10 eV) it is 24 per μm.", "The polarisations' onsets lie close together: their spread, from where one reaches 1 per μm to where all do, is 0.05 eV.", "Up to 7 eV, the mean ε₂ has peaks of 6.9 at 0.4 eV and 20 at 2.9 eV.", "With the ions held, the mean permittivity is 21.63 in the static limit, for a long-wave index of 4.65 and a birefringence of 0.662. At 589 nm the mean refractive index is 4.45 (4.12 nearly perpendicular to the bc plane, 4.47 at 8° from c and 4.74 along b), with a birefringence of 0.618. That photon's energy lies above the direct gap, so the index there is the real part of a complex one, and can change fast with the wavelength. The mean index rises by 0.1778 from 656 to 486 nm, for an Abbe number of 19.4, which doesn't count, since the crystal absorbs at or near those wavelengths.", "Sunlight (AM1.5G) offers 69.0 mA/cm² above the band gap of 0.20 eV, of which a film 500 nm thick on a mirror, with no reflection at its front, absorbs 66.9. With only the radiative loss of a perfect absorber with that gap, the film's efficiency would be 1.5%.", "Without the coupling, by the same functional and shift, absorption would reach 1 per μm at 0.83 eV, which is 0.15 eV above its band gap of 0.68 eV; the spread between polarisations would be 0.38 eV; at 589 nm the absorption would be 16 per μm and the index 4.32; the film's efficiency would be 19.7%.", "Local fields would lower the index and the absorption most for light polarised perpendicular to its layers. The shift exceeds the unshifted direct gap with the coupling, so the strength of the absorption near the edge is uncertain. With the coupling the unshifted direct gap is under 0.15 eV. In this sum one k-point at so narrow a gap stands for its whole cell of the mesh, or is missed, so the absorption near the edge and the permittivity can be out several times over."], "on_the_method": {"known_error": "Our tests don't cover a spectrum that fails its checks."}}, "run_times": {"this_property": ["r²SCAN single point, 2 runs (10 atoms): 9 s (36 k-points) and 23 s (180 k-points) on 4 vCPUs.", "r²SCAN single point with band energies (10 atoms, 108 k-points, bands at 145 k-points): 10 s on 16 vCPUs (AMD EPYC).", "r²SCAN single point with band energies (10 atoms, 108 k-points, bands at 39 k-points): 18 s on 4 vCPUs (AMD EPYC).", "HSE06 single point with band energies (10 atoms, 100 k-points, bands at 5 k-points): 3.0 min on 16 vCPUs (AMD EPYC).", "r²SCAN+SOC single point with band energies (10 atoms, 80 k-points, with a search for the band edges over many further k-points): 2.6 min on 16 vCPUs (AMD EPYC).", "r²SCAN+SOC ground state and band symmetries (10 atoms, 6×6×6 k-mesh): 61 s on 16 vCPUs (AMD EPYC).", "r²SCAN+SOC single point with independent-particle optics (10 atoms, 180 k-points, 1,440-point k-mesh for the optics, 94 empty bands): 40 min on 16 vCPUs (Intel Xeon).", "r²SCAN single point with independent-particle optics (10 atoms, 180 k-points, 1,440-point k-mesh for the optics, 47 empty bands): 1.7 min on 16 vCPUs (AMD EPYC).", "r²SCAN single point with independent-particle optics (10 atoms, 144 k-points, 47 empty bands): 19 min on 4 vCPUs (AMD EPYC).", "Together these used 14 vCPU-hours."]}}